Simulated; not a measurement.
{"formula": "TaPtGa", "space_group": "F-43m", "property": "self-trapping of a carrier as a small polaron", "of": {"carrier": "hole"}, "method": {"name": "r²SCAN supercell at one k-point, searched from several distortions in PBEsol, with the carrier's self-interaction avoided by taking its energy from an orbital of the distorted, neutral cell and its forces from a run with a twentieth of it", "program": "VASP 6.6.1, with our DFT code for the permittivities", "known_error": "In 34 cases in oxides and halides, of which only three were free holes, it agreed with measurement on whether a carrier traps itself."}, "notes": ["A starting distortion around a single atom was calculated for Pt, Ga and Ta. Much of the valence-band top lies on Pt.", "The values leave out spin–orbit coupling.", "The remaining notes are on the crystal's structure and ground state.", "In an intermetallic compound, boride, carbide or silicide of a transition metal, the gap in r²SCAN can be too wide as well as too narrow.", "With spin–orbit coupling a gap in r²SCAN is usually too narrow, so it needn't be nearer the real one than the gap without."], "values": {"trapping_energy_eV": 0.0}, "structure": {"cell": {"a": 6.018}, "sites": [["Ta", "4a", 0, 0, 0], ["Pt", "4c", 0.25, 0.25, 0.25], ["Ga", "4b", 0.5, 0.5, 0.5]], "relaxed_in": "r²SCAN", "starting_structure": "a calculated one from the Open Quantum Materials Database"}, "ground_state": {"method": "r²SCAN", "program": "our DFT code", "energy_above_hull_meV_per_atom": 0, "magnetic_order": "none"}, "notes_on_the_results": {"notes": ["The supercell has 48 atoms, and its images lie 10.4 Å apart. In that cell, at one mean-value k-point, away from Γ, VASP relaxed three starting distortions with PBEsol, in which none bound the hole, and then the likeliest of them with r²SCAN. In r²SCAN, at that k-point, the undistorted cell's highest filled orbital is 48% on Pt, 34% on Ga and 18% on Ta, counting only what lies within spheres about the atoms.", "No self-trapped hole was found. From the likeliest starting structure it spread too far to count as localised in both functionals, even when the forces that it exerts on the atoms were artificially increased. So the trapping energy is given as 0. A large polaron, wider than the cell, isn't ruled out."]}, "run_times": {"this_property": ["Our DFT code, r²SCAN single point (3 atoms, 6×6×6 k-mesh): 5 s on 4 vCPUs (Intel Xeon).", "Our DFT code, r²SCAN DFPT Γ-point phonons, permittivity and Born charges with their ground state (3 atoms, 432 k-points, 1,024-point k-mesh for the density and further k-points of its own for the field's response): 24 s on 4 vCPUs (AMD EPYC)."]}}